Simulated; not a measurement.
{"fragment": "Al(CH3)2Cl", "formula": "AlC2H6Cl", "covered_by": "O*, 18 in the cell, or 16.7 a nm²", "face": "RuAl(100)", "about": "Part of a network of reactions for the thermal atomic layer deposition of RuAl on itself. The slab was cut from the crystal at rev-vdW-DF2's lattice (a = 2.993 Å), and is 8.8 Å thick, with its lowest 57% of atoms held and Al outermost. In rev-vdW-DF2 it had the lowest surface energy of 8 endings of 5 low-index faces that aren't polar, each in its smallest cell, at chemical potentials midway between those of the film's equilibria with its two neighbouring solids. In rev-vdW-DF2's tests of this slab with Cl, CO and an adatom, a finer k-mesh than the energies' moved an energy of adsorption by up to 0.02 eV (0.9%), a wider cell (where the site was the same) by 0.02 eV (0.9%), and more held layers by 0.02 eV (1.2%), where the percentages are of those energies' mean size.", "method": "Plane-wave PAW DFT in our DFT code. rev-vdW-DF2 made the structures and vibrations, from starts that learned potentials proposed, and r²SCAN+rVV10, optB88-vdW and RPBE are single points on those structures. optB88-vdW is close kin to rev-vdW-DF2, so their agreement shows little. RPBE has no dispersion, so it binds large fragments too weakly, to the slab and to each other. A star marks what is adsorbed. Energies are electronic, with no zero-point energy unless they say so. PET-MAD ran with D3 dispersion. The slab is Al48Ru36, with its lowest 48 atoms held, in a cell of 1.07 nm² by 27.5 Å, with a dipole correction. Its k-mesh is 2×2 shifted for structures and 3×3 for energies, which are extrapolated from a Gaussian smearing of 0.2 eV. Each energy had a search for lower electronic states. rev-vdW-DF2's also tested for a magnet, and the other methods have spin only where it found one. In a bond or a structure the slab's atoms are marked (s) and the layer's (l), and z is from the slab's highest atom under the layer alone. Atoms count as bonded within 1.22 times the sum of their covalent radii plus 0.1 Å, and hollows of different stacking aren't told apart. Wavenumbers are with the slab held still, so by the reduced mass the stretch of a bond to one of its atoms is too low, by up to about half where that atom is much the lighter. The layer is held still too, so the stretch of a heavy atom's bond to one of its light atoms can be several times too low. The layer's copies are spectators, and whatever the equation names is added to them. Every structure has that same count, which stay whole on the slab but are arranged anew, and its energy is taken against the layer alone, as its own search arranged it, which needn't be the lowest way. What is added can squeeze the spectators into the rest of a small cell, which can cost more than on a wide face at this coverage. Only a metal atom that is added, bare or in a complex, may bond to spectators, and not if one of its ligands is their like. Any other bond to one counts as another species, and so as another step. Whether such a layer would form, or last at a process's temperature, isn't tested here.", "the_layer_alone_in_rev-vdW-DF2": {"copies_by_their_bonds": {"O to 2 Al and 2 Ru": 6, "O to 2 Al": 6, "O to 3 Al and 1 Ru": 6}, "copies_under_a_slab_atom": 6, "it_rebuilds_the_face": "It moves atoms of the slab by up to about 1.1 Å."}, "known_errors": ["Against 9 binding energies of H, O and small molecules on Ru, Rh and Ir, derived from measurements, the mean absolute error was 0.33 eV (29% of the mean size) in rev-vdW-DF2, 0.49 (43%) in r²SCAN+rVV10, 0.33 (29%) in optB88-vdW and 0.29 (25%) in RPBE. In rev-vdW-DF2, all of them were too strong. RPBE's error is mostly that of NH₃ and two alkanes, which it binds too weakly or not at all. In rev-vdW-DF2, 7 differences between them of over 0.2 eV (0.61 on average) were 25% off, and 100% had the right sign. So rev-vdW-DF2 missed our pass mark (0.2 eV and 25%, with differences under 50% off and 85% right in sign). Trends between faces are barely tested. No measured case had a halogen, a precursor or a large ligand, or was on Mo or a compound.", "In all 26 whole reactions that were checked against tabulated enthalpies (of metal halides, carbonyls and RuO₄), all four methods put the way from the gaseous precursor to the film too far uphill, by a mean 1.6 to 1.9 eV a molecule (47% to 57% of the mean size). Their spread doesn't show this error, and how it's shared among the steps is unknown.", "That check is of clean faces. Among spectators only two values were checked, water's binding among O on Ru and CO's barrier to burning among O on Rh (with 0.44 of a layer, against the measured 0.5), and the mean absolute error was 0.18 eV (20% of the mean size) in rev-vdW-DF2, 0.33 (37%) in r²SCAN+rVV10, 0.18 (21%) in optB88-vdW and 0.27 (30%) in RPBE. These are too few for a pass.", "A lower arrangement may exist. A fragment that is no step's reactant has seldom had such a start.", "Of 161 random states and tops on covered faces, a search twice as long from another seed found one lower by over 0.1 eV for 29 (18%), by 1.12 eV at most, and only a higher one for 25. It found one for 1 of the 2 that had none.", "In 14 random cases with no spin in the narrower cells, VASP's r²SCAN+rVV10 gave the saddles' heights over their two ends within 0.008 eV of this program's on average (1.0% of their mean size), and 0.04 eV at worst."], "search": "The learned potential PET-MAD relaxed 112 starts, and then 96 changes to the lowest. The starts brought the free molecule down onto the layer or into a hole in it, or took its poses from the clean face, so a lower form may lie behind a barrier. Some were set aside, as two spectators came within bonding distance (47 starts); one of the slab's atoms left its site (21 starts); it broke up (3 starts). Another learned potential relaxed the lowest again. DFT relaxed 2 of the proposed structures.", "reaction": "Al(CH3)2Cl(g) → Al(CH3)2Cl*", "its_energy_eV": {"covered": {"rev-vdW-DF2": -2.61, "r²SCAN+rVV10": -2.95, "optB88-vdW": -2.81, "RPBE": -1.57, "range": "1.38 eV, 56% of their mean size (0.34 eV without RPBE)", "signs": "agree"}, "clean": {"rev-vdW-DF2": -1.77, "r²SCAN+rVV10": -1.95, "optB88-vdW": -1.79, "RPBE": -0.88}}, "rise_from_the_clean_face_eV": {"rev-vdW-DF2": -0.84, "r²SCAN+rVV10": -0.99, "optB88-vdW": -1.02, "RPBE": -0.69, "range": "0.33 eV, 37% of their mean size (0.18 eV without RPBE)", "signs": "agree"}, "in_rev-vdW-DF2": {"bonded": "Al to 1 Al; Cl to 1 Al; Al to a spectator's O", "bonded_on_the_clean_face": "Al to 4 Al and 1 Ru; C to 1 Al; Cl to 1 Al", "bonds_to_the_slab_Å": {"Al1–Al(s)": [3.17], "Cl10–Al(s)": [2.26]}, "own_bonds_Å": {"Al1–C2": 1.96, "Al1–C6": 1.96, "Al1–Cl10": 2.43}, "bader_charge_e": 0.05, "bader_charges_e": {"Al1": 2.34, "C2": -0.72, "C6": -0.72, "Cl10": -0.82}, "work_function_eV": {"the_layer_alone": 5.42, "with_it": 5.42}, "to_the_nearest_spectators_Å": ["Al1–O(l) 1.82", "H3–O(l) 2.87", "Cl10–O(l) 3.04"], "structure_Å": "Al1 0.00 0.00 2.82; C2 -1.28 1.15 3.74; H3 -2.29 1.10 3.30; H4 -0.96 2.21 3.71; H5 -1.38 0.89 4.81; C6 1.82 -0.45 3.38; H7 2.22 -1.35 2.88; H8 1.86 -0.65 4.47; H9 2.51 0.38 3.17; Cl10 -1.05 -2.19 2.75; Al(s) 0.91 -0.45 -0.19; Al(s) -1.49 -2.53 0.56; O(l) -0.10 0.36 1.03; O(l) -3.11 1.40 0.57; O(l) -3.01 -3.73 1.01"}, "notes": ["Al(CH3)2Cl* is bound differently on the clean face (Al to 4 Al and 1 Ru; C to 1 Al; Cl to 1 Al), so the two faces' values are of unlike states."], "doubts": ["Some of these results are doubtful; see the notes after them."], "notes_on_the_results": {"doubts": ["Al(CH3)2Cl*, with the layer, moves an atom of the slab by about 1.67 Å, so it doesn't simply lie on the face as that was cut.", "On PET-MAD 19 of 112 starts of Al(CH3)2Cl* broke up, so it may split where it reaches the slab, as most of those starts put it in a ready hole in the layer. Its state is only the lowest that stayed whole."]}, "run_times": ["a search for a fragment's layers with the learned potential PET-MAD (109 atoms): 3,048 s on 16 vCPUs (AMD EPYC).", "anneals by molecular dynamics, and relaxations with a learned potential, and not DFT (102 atoms): 70 s on one shared H100.", "relaxations with a learned potential, and not DFT, 2 runs (102 to 112 atoms): 1 s each on one shared H100.", "rev-vdW-DF2 relaxation of a slab in our DFT code, 4 runs (102 to 112 atoms): 47 to 312 s each on 16 vCPUs (AMD EPYC, Intel Xeon).", "rev-vdW-DF2 single point on a slab in our DFT code, with a search for lower electronic states, 6 runs (102 to 112 atoms): 22 to 951 s each on 16 vCPUs (AMD EPYC, Intel Xeon).", "a search for a fragment's poses with the learned potential PET-MAD (94 atoms): 673 s on 16 vCPUs (AMD EPYC).", "a search for a fragment's poses among spectators with the learned potential PET-MAD (112 atoms): 2,356 s on 16 vCPUs (Intel Xeon).", "r²SCAN+rVV10 single point on a slab in our DFT code, with a search for lower electronic states, 3 runs (102 to 112 atoms): 226 to 517 s each on 16 vCPUs (Intel Xeon).", "optB88-vdW single point on a slab in our DFT code, with a search for lower electronic states, 3 runs (102 to 112 atoms): 42 to 105 s each on 16 vCPUs (AMD EPYC, Intel Xeon).", "RPBE single point on a slab in our DFT code, with a search for lower electronic states, 3 runs (102 to 112 atoms): 46 to 69 s each on 16 vCPUs (AMD EPYC, Intel Xeon).", "rev-vdW-DF2 force constants of an adsorbate by finite differences in our DFT code, 2 runs (112 atoms): 842 to 1,690 s each on 16 vCPUs (Intel Xeon)."]}